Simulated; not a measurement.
{"formula": "C20H22O6", "space_group": "C2", "property": "electric field gradients and quadrupole couplings", "method": {"name": "r²SCAN+rVV10", "program": "dft", "known_error": "In our tests on 74 crystals, 83 quadrupole couplings of various elements lay typically 10% from the measured ones, and within 25% four times in five, though small ones can be far off."}, "notes": ["The gradients are for atoms at rest. Vzz is the tensor's principal value of largest size. A coupling is the size of eQVzz/h, for the isotope's tabulated quadrupole moment Q (Stone, IAEA, INDC(NDS)-0833, 2021). A site's number counts its element's sites in the structure's order.", "Our tests had no ²H. Where water or a CH₃, NH₃ or NH₄ group turns, a measured coupling is an average, and can be far smaller.", "The remaining notes are on the crystal's structure and ground state.", "In a crystal of molecules, the gap in r²SCAN+rVV10 was typically 35 to 45% narrower than by G₀W₀ in our tests."], "caution": "Some of these results are doubtful; see the notes after them.", "values": {"sites": {"C1": {"Vzz_1e21_V_per_m2": 3.88, "asymmetry": 0.21}, "C2": {"Vzz_1e21_V_per_m2": 3.96, "asymmetry": 0.2}, "C3": {"Vzz_1e21_V_per_m2": -3.78, "asymmetry": 0.76}, "C4": {"Vzz_1e21_V_per_m2": 3.43, "asymmetry": 0.31}, "C5": {"Vzz_1e21_V_per_m2": 2.46, "asymmetry": 0.56}, "C6": {"Vzz_1e21_V_per_m2": 2.87, "asymmetry": 0.1}, "C7": {"Vzz_1e21_V_per_m2": 3.23, "asymmetry": 0.14}, "C8": {"Vzz_1e21_V_per_m2": 2.97, "asymmetry": 0.13}, "C9": {"Vzz_1e21_V_per_m2": 3.15, "asymmetry": 0.11}, "C10": {"Vzz_1e21_V_per_m2": 3.22, "asymmetry": 0.05}, "H1": {"Vzz_1e21_V_per_m2": 2.55, "asymmetry": 0.07, "isotope": "2H", "quadrupole_coupling_size_MHz": 0.176, "highest_NQR_line_MHz": 0.135}, "H2": {"Vzz_1e21_V_per_m2": 2.54, "asymmetry": 0.04, "isotope": "2H", "quadrupole_coupling_size_MHz": 0.176, "highest_NQR_line_MHz": 0.134}, "H3": {"Vzz_1e21_V_per_m2": 3.72, "asymmetry": 0.17, "isotope": "2H", "quadrupole_coupling_size_MHz": 0.257, "highest_NQR_line_MHz": 0.204}, "H4": {"Vzz_1e21_V_per_m2": 2.44, "asymmetry": 0.02, "isotope": "2H", "quadrupole_coupling_size_MHz": 0.169, "highest_NQR_line_MHz": 0.127}, "H5": {"Vzz_1e21_V_per_m2": 2.71, "asymmetry": 0.08, "isotope": "2H", "quadrupole_coupling_size_MHz": 0.187, "highest_NQR_line_MHz": 0.144}, "H6": {"Vzz_1e21_V_per_m2": 2.83, "asymmetry": 0.06, "isotope": "2H", "quadrupole_coupling_size_MHz": 0.196, "highest_NQR_line_MHz": 0.15}, "H7": {"Vzz_1e21_V_per_m2": 2.64, "asymmetry": 0.06, "isotope": "2H", "quadrupole_coupling_size_MHz": 0.183, "highest_NQR_line_MHz": 0.139}, "H8": {"Vzz_1e21_V_per_m2": 2.83, "asymmetry": 0.05, "isotope": "2H", "quadrupole_coupling_size_MHz": 0.196, "highest_NQR_line_MHz": 0.149}, "H9": {"Vzz_1e21_V_per_m2": 2.88, "asymmetry": 0.05, "isotope": "2H", "quadrupole_coupling_size_MHz": 0.199, "highest_NQR_line_MHz": 0.152}, "H10": {"Vzz_1e21_V_per_m2": 2.87, "asymmetry": 0.04, "isotope": "2H", "quadrupole_coupling_size_MHz": 0.198, "highest_NQR_line_MHz": 0.151}, "H11": {"Vzz_1e21_V_per_m2": 2.91, "asymmetry": 0.05, "isotope": "2H", "quadrupole_coupling_size_MHz": 0.201, "highest_NQR_line_MHz": 0.153}, "O1": {"Vzz_1e21_V_per_m2": -17.4, "asymmetry": 0.88, "Vzz_axis": "at 87° to its shortest bond (to C)", "isotope": "17O", "quadrupole_coupling_size_MHz": 10.8, "highest_NQR_line_MHz": 2.91}, "O2": {"Vzz_1e21_V_per_m2": -17.4, "asymmetry": 0.99, "isotope": "17O", "quadrupole_coupling_size_MHz": 10.8, "highest_NQR_line_MHz": 2.86}, "O3": {"Vzz_1e21_V_per_m2": -16.8, "asymmetry": 0.95, "Vzz_axis": "at 90° to the line to its nearest atom, an H", "isotope": "17O", "quadrupole_coupling_size_MHz": 10.4, "highest_NQR_line_MHz": 2.77}}}, "structure": {"cell": {"a": 17.05, "b": 4.805, "c": 9.806, "beta": 93.78}, "sites": [["C", "4c", 0.0062, 0, 0.4243], ["C", "4c", 0.058, 0.0857, 0.8116], ["C", "4c", 0.0636, 0.268, 0.2581], ["C", "4c", 0.0713, 0.9972, 0.6651], ["C", "4c", 0.1222, 0.4942, 0.2365], ["C", "4c", 0.1348, 0.5839, 0.1044], ["C", "4c", 0.1668, 0.6061, 0.3474], ["C", "4c", 0.1923, 0.7825, 0.0842], ["C", "4c", 0.2236, 0.8061, 0.3267], ["C", "4c", 0.237, 0.893, 0.1951], ["H", "4c", 0.0298, 0.9146, 0.8647], ["H", "4c", 0.0397, 0.8124, 0.4016], ["H", "4c", 0.0696, 0.601, 0.7065], ["H", "4c", 0.0847, 0.069, 0.2183], ["H", "4c", 0.1139, 0.1351, 0.8667], ["H", "4c", 0.0989, 0.5006, 0.0184], ["H", "4c", 0.1131, 0.1388, 0.6216], ["H", "4c", 0.1548, 0.5425, 0.4497], ["H", "4c", 0.2025, 0.8528, -0.0181], ["H", "4c", 0.2185, 0.5494, 0.8191], ["H", "4c", 0.2431, 0.3966, 0.5865], ["O", "4c", 0.0096, 0.3289, 0.8151], ["O", "4c", 0.052, 0.2411, 0.3971], ["O", "4c", 0.1061, 0.7291, 0.6666]], "relaxed_in": "r²SCAN+rVV10", "starting_structure": "a measured one from the Crystallography Open Database"}, "ground_state": {"method": "r²SCAN+rVV10", "program": "dft", "energy_above_hull_meV_per_atom": 214, "magnetic_order": "none"}, "notes_on_the_results": {"notes": ["By Löwdin's projections, O1's p orbital along the axis of Vzz holds 1.86 electrons, and the two across it 1.43 each on average; O2's p orbital along the axis of Vzz holds 1.87 electrons, and the two across it 1.43 each on average; O3's p orbital along the axis of Vzz holds 1.91 electrons, and the two across it 1.49 each on average. These counts move charge from anions to cations, so they compare only between sites with like neighbours, and to about 0.03 electron. In our tests such counts followed large changes of a gradient, but not always those of about 10%.", "Where the asymmetry is near 1, Vzz's sign and axis say little.", "The remaining notes are on the crystal's structure and ground state.", "Its volume ends 6% smaller than in the measured structure from which it began. The calculation leaves out thermal and zero-point expansion."]}, "run_times": {"this_property": ["r²SCAN+rVV10 single point with electric field gradients (48 atoms, 108 k-points): 17 s on 16 vCPUs (AMD EPYC).", "r²SCAN+rVV10 single point (48 atoms, 108 k-points): 32 s on 16 vCPUs (AMD EPYC).", "Together these used 13 vCPU-minutes."]}}